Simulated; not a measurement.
{"formula": "PtSn", "space_group": "P6_3/mmc", "property": "relaxed structure and ground state", "method": {"name": "BEEF-vdW", "program": "VASP 6.6.1", "in_general": "The crystal is relaxed with density functional theory in VASP, a plane-wave PAW code, using BEEF-vdW, a nonlocal van der Waals functional that was trained on molecules, solids and surfaces, with spin. DFT starts from a learned potential's guess (PET-MAD or PET-OMat) where that lies near the starting structure, and from the starting structure too where the guess goes far. A few collinear magnetic orders are tried wherever a moment survives, and the relaxation keeps the starting symmetry unless such an order lowers it. All this is at 0 K, for perfectly ordered crystals, without zero-point energy, spin–orbit coupling or a Hubbard U. VASP gives the energies, forces and stresses, and our own optimiser moves the atoms and the cell, with the stress corrected for the finite cutoff."}, "structure": {"cell": {"a": 4.211, "c": 5.563}, "sites": [["Pt", "2a", 0, 0, 0], ["Sn", "2c", "1/3", "2/3", 0.25]], "relaxed_in": "BEEF-vdW", "starting_structure": "a measured one from the Crystallography Open Database", "before_relaxation": {"space_group": "P6_3/mmc", "cell": {"a": 4.108, "c": 5.45}, "sites": [["Pt", "2a", 0, 0, 0], ["Sn", "2c", "1/3", "2/3", 0.25]]}}, "values": {"volume_Å3_per_atom": 21.35, "density_g_per_cm3": 12.2, "formation_energy_eV_per_atom": -0.528, "band_gap_eV": 0.0, "magnetic_order": "none"}, "measured": ["Measured at an unlisted temperature: a = 4.108 Å and c = 5.450 Å (Durussel et al., Journal of Alloys and Compounds 215, 175, 1994; COD 1539840). The relaxed volume is 7.3% larger."], "notes_on_the_results": {"notes": ["Relaxed PtSn: space group P6_3/mmc, 4 atoms in the primitive cell, 21.35 Å³ per atom, 12.20 g/cm³", "Neighbours: Pt has 2 Pt at 2.78 Å and 6 Sn at 2.80 Å. Sn has 6 Pt at 2.80 Å. The shortest Sn–Sn distance is 3.69 Å.", "Formation energy: −0.528 eV per atom, from fcc Pt (space group Fm-3m, ferromagnetic in BEEF-vdW, unlike the real metal) and grey Sn (space group Fd-3m).", "Magnetism: no moments. No lower state came from starting with parallel spins.", "Band gap (BEEF-vdW): none, so it is a metal. The density of states at the Fermi level, averaged over about 0.1 eV, is 0.40 per eV per atom."]}, "run_times": {"this_calculation": ["VASP, BEEF-vdW single point, 3 runs (4 atoms, light settings): from 25 s (384 k-points) to 43 s (384 k-points, spin-polarised) on 16 vCPUs (AMD EPYC), summing to 1.8 min.", "The learned potential PET-OMat, finite-difference Hessian to precondition DFT's relaxation, 2 runs (4 atoms): 9 to 11 s each on 4 vCPUs (AMD EPYC).", "VASP, BEEF-vdW relaxation, 2 runs (4 atoms): 3.0 min (294 k-points, 3 steps) and 4.5 min (1,690 k-points, 4 steps) on 16 vCPUs (AMD EPYC).", "VASP, BEEF-vdW single point with band energies (4 atoms, 700 k-points, bands at 146 k-points): 80 s on 16 vCPUs (AMD EPYC).", "Together these used 2.9 vCPU-hours."]}}